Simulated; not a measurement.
{"material": "amorphous Si₀.₉Be₀.₁O₁.₉ on GaN", "family": "amorphous insulators on GaN and silicon carbide", "design": {"channel": "GaN", "host": "Si", "guest": "Be", "share": 0.1, "nitrogen": 0}, "what": "one periodic stack of amorphous Si₀.₉Be₀.₁O₁.₉ and GaN(0001), with two interfaces", "formula": "Be4Ga120H18N120O89Si38", "method": "Quenched from the melt with the learned potential PET-MAD, and partly relaxed in r²SCAN with the channel's inner planes held. The barriers use this stack's line-up, HSE06 edges for the channel, and dielectric-dependent PBE0 edges for the vibrating glass. The channel is two mirrored halves, whose backs are capped with hydrogen and face each other across a gap.", "check_against_measurements": {"summary": "Barriers for holes were compared with 18 photoemission values from three groups, mostly of simple oxides on GaN. A change of insulator within one group's values was 0.63 eV off, against 1.03 eV for predicting no change, but among the metal oxides alone it was hardly better than predicting no change. Barriers for electrons failed the same check (1.6 eV off, no better than no change), and oxynitrides, the interface's own dipole and the other properties are unchecked.", "properties": {"barrier for holes": {"bar": "missed, with an error in a change of 0.63 eV, where 0.5 was allowed and predicting no change gives 1.03", "least_change_taken_as_resolved": "0.65 eV"}}, "failed": {"barrier for electrons": "an error in a change of 1.63 eV, against a bar of 0.50 and 1.60 for predicting no change"}}, "caveats": ["The hybrid's gaps of these glasses can miss those of real films by about 2 eV either way. Silica's is 9.9 eV against a measured 8.9 (Afanas'ev and Stesmans, 2000), and MgO's barriers on GaN are 2.3 eV for holes and 0.1 for electrons, against a measured 1.2 and 2.8 (Supardan and colleagues, 2019)."], "caution": "Some of these results are doubtful; see the notes after them.", "against_photoemission": "This very pair wasn't compared. In the check's SiO₂ on GaN, the barrier for holes is within 0.1 eV of the median of 2 series of measurements (whose values span 1.2 eV). This design may miss by another amount.", "quench_ps": 13.8, "barriers_ev": {"electrons": 5.105, "holes": 1.26}, "r2scan_gap_at_one_k_point_ev": 0.41, "largest_force_left_ev_angstrom": 0.081, "structure_from_learned_potential": {"lattice_angstrom": [[9.567, 5.524, 0.0], [-9.567, 5.524, 0.0], [0.0, 0.0, 46.871]], "sites_fractional": [["Ga", 0.9974, 0.5001, 0.6002], ["Ga", 0.1757, 0.8336, 0.5991], ["Ga", 0.9939, 0.9881, 0.6], ["Ga", 0.1665, 0.3336, 0.5957], ["Ga", 0.3309, 0.6613, 0.6003], ["Ga", 0.3407, 0.1685, 0.5984], ["Ga", 0.4939, 0.4974, 0.5987], ["Ga", 0.6662, 0.8412, 0.5994], ["Ga", 0.5015, 0.0007, 0.5985], ["Ga", 0.6678, 0.3368, 0.5951], ["Ga", 0.8327, 0.6671, 0.5989], ["Ga", 0.8403, 0.1686, 0.5973], ["N", 0.1649, 0.6618, 0.5859], ["N", 0.3378, 0.0015, 0.5841], ["N", 0.1652, 0.1598, 0.5873], ["N", 0.3319, 0.4991, 0.5829], ["N", 0.4941, 0.8317, 0.5854], ["N", 0.5018, 0.3365, 0.5836], ["N", 0.6658, 0.6702, 0.5875], ["N", 0.8367, 0.0007, 0.5843], ["N", 0.6694, 0.167, 0.5855], ["N", 0.8337, 0.5033, 0.5844], ["N", 0.0043, 0.8283, 0.5856], ["N", 0.9993, 0.3366, 0.5844], ["Ga", 0.1668, 0.6656, 0.544], ["Ga", 0.334, 0.9999, 0.5429], ["Ga", 0.1663, 0.1649, 0.5439], ["Ga", 0.3336, 0.5008, 0.5425], ["Ga", 0.4984, 0.8325, 0.5436], ["Ga", 0.4995, 0.3339, 0.5425], ["Ga", 0.6663, 0.6672, 0.5441], ["Ga", 0.8339, 0.9997, 0.543], ["Ga", 0.6666, 0.1658, 0.5429], ["Ga", 0.8345, 0.5013, 0.5428], ["Ga", 0.0012, 0.8327, 0.5436], ["Ga", 0.9998, 0.3345, 0.5428], ["N", 0.0, 0.5, 0.5295], ["N", 0.1667, 0.8333, 0.5295], ["N", 0.0, 0.0, 0.5295], ["N", 0.1667, 0.3333, 0.5295], ["N", 0.3333, 0.6667, 0.5295], ["N", 0.3333, 0.1667, 0.5295], ["N", 0.5, 0.5, 0.5295], ["N", 0.6667, 0.8333, 0.5295], ["N", 0.5, 0.0, 0.5295], ["N", 0.6667, 0.3333, 0.5295], ["N", 0.8333, 0.6667, 0.5295], ["N", 0.8333, 0.1667, 0.5295], ["Ga", 0.0, 0.5, 0.4878], ["Ga", 0.1667, 0.8333, 0.4878], ["Ga", 0.0, 0.0, 0.4878], ["Ga", 0.1667, 0.3333, 0.4878], ["Ga", 0.3333, 0.6667, 0.4878], ["Ga", 0.3333, 0.1667, 0.4878], ["Ga", 0.5, 0.5, 0.4878], ["Ga", 0.6667, 0.8333, 0.4878], ["Ga", 0.5, 0.0, 0.4878], ["Ga", 0.6667, 0.3333, 0.4878], ["Ga", 0.8333, 0.6667, 0.4878], ["Ga", 0.8333, 0.1667, 0.4878], ["N", 0.1667, 0.6667, 0.4741], ["N", 0.3333, 1.0, 0.4741], ["N", 0.1667, 0.1667, 0.4741], ["N", 0.3333, 0.5, 0.4741], ["N", 0.5, 0.8333, 0.4741], ["N", 0.5, 0.3333, 0.4741], ["N", 0.6667, 0.6667, 0.4741], ["N", 0.8333, 1.0, 0.4741], ["N", 0.6667, 0.1667, 0.4741], ["N", 0.8333, 0.5, 0.4741], ["N", 0.0, 0.8333, 0.4741], ["N", 1.0, 0.3333, 0.4741], ["Ga", 0.1667, 0.6667, 0.4324], ["Ga", 0.3333, 1.0, 0.4324], ["Ga", 0.1667, 0.1667, 0.4324], ["Ga", 0.3333, 0.5, 0.4324], ["Ga", 0.5, 0.8333, 0.4324], ["Ga", 0.5, 0.3333, 0.4324], ["Ga", 0.6667, 0.6667, 0.4324], ["Ga", 0.8333, 1.0, 0.4324], ["Ga", 0.6667, 0.1667, 0.4324], ["Ga", 0.8333, 0.5, 0.4324], ["Ga", 0.0, 0.8333, 0.4324], ["Ga", 1.0, 0.3333, 0.4324], ["N", 0.0, 0.5, 0.4187], ["N", 0.1667, 0.8333, 0.4187], ["N", 0.0, 0.0, 0.4187], ["N", 0.1667, 0.3333, 0.4187], ["N", 0.3333, 0.6667, 0.4187], ["N", 0.3333, 0.1667, 0.4187], ["N", 0.5, 0.5, 0.4187], ["N", 0.6667, 0.8333, 0.4187], ["N", 0.5, 0.0, 0.4187], ["N", 0.6667, 0.3333, 0.4187], ["N", 0.8333, 0.6667, 0.4187], ["N", 0.8333, 0.1667, 0.4187], ["Ga", 0.0, 0.5, 0.377], ["Ga", 0.1667, 0.8333, 0.377], ["Ga", 0.0, 0.0, 0.377], ["Ga", 0.1667, 0.3333, 0.377], ["Ga", 0.3333, 0.6667, 0.377], ["Ga", 0.3333, 0.1667, 0.377], ["Ga", 0.5, 0.5, 0.377], ["Ga", 0.6667, 0.8333, 0.377], ["Ga", 0.5, 0.0, 0.377], ["Ga", 0.6667, 0.3333, 0.377], ["Ga", 0.8333, 0.6667, 0.377], ["Ga", 0.8333, 0.1667, 0.377], ["N", 0.1667, 0.6667, 0.3633], ["N", 0.3333, 1.0, 0.3633], ["N", 0.1667, 0.1667, 0.3633], ["N", 0.3333, 0.5, 0.3633], ["N", 0.5, 0.8333, 0.3633], ["N", 0.5, 0.3333, 0.3633], ["N", 0.6667, 0.6667, 0.3633], ["N", 0.8333, 1.0, 0.3633], ["N", 0.6667, 0.1667, 0.3633], ["N", 0.8333, 0.5, 0.3633], ["N", 0.0, 0.8333, 0.3633], ["N", 1.0, 0.3333, 0.3633], ["H", 0.3333, 1.0, 0.3416], ["H", 0.1667, 0.1667, 0.3416], ["H", 0.3333, 0.5, 0.3416], ["H", 0.5, 0.8333, 0.3416], ["H", 0.6667, 0.6667, 0.3416], ["H", 0.6667, 0.1667, 0.3416], ["H", 0.8333, 0.5, 0.3416], ["H", 0.0, 0.8333, 0.3416], ["H", 1.0, 0.3333, 0.3416], ["Ga", 0.9958, 0.498, 0.0071], ["Ga", 0.1662, 0.8325, 0.0013], ["Ga", 0.0014, 0.9974, 0.0035], ["Ga", 0.1572, 0.3252, 0.0005], ["Ga", 0.337, 0.6756, 0.0007], ["Ga", 0.3335, 0.1664, 0.0011], ["Ga", 0.4952, 0.4979, 0.0001], ["Ga", 0.6649, 0.8275, 0.001], ["Ga", 0.5051, 0.0064, 0.9919], ["Ga", 0.6631, 0.3411, 0.0002], ["Ga", 0.8326, 0.6678, 0.9998], ["Ga", 0.8113, 0.153, 0.0014], ["N", 0.1633, 0.6643, 0.0143], ["N", 0.3359, 0.9978, 0.0116], ["N", 0.1672, 0.1669, 0.0151], ["N", 0.3241, 0.4988, 0.0118], ["N", 0.5048, 0.8409, 0.0135], ["N", 0.4946, 0.3326, 0.0148], ["N", 0.6649, 0.6619, 0.0141], ["N", 0.8342, 0.9989, 0.014], ["N", 0.6571, 0.173, 0.0137], ["N", 0.8334, 0.5035, 0.0146], ["N", 0.0005, 0.8307, 0.0154], ["N", 0.9886, 0.3255, 0.0121], ["Ga", 0.1679, 0.6679, 0.0565], ["Ga", 0.3358, 0.0002, 0.0543], ["Ga", 0.1678, 0.1667, 0.0562], ["Ga", 0.3328, 0.5003, 0.0548], ["Ga", 0.5016, 0.8365, 0.0547], ["Ga", 0.4994, 0.3332, 0.0557], ["Ga", 0.6666, 0.6661, 0.0555], ["Ga", 0.8331, 0.9993, 0.0558], ["Ga", 0.6633, 0.1667, 0.055], ["Ga", 0.8314, 0.5004, 0.0564], ["Ga", 0.0, 0.8323, 0.0563], ["Ga", 0.9985, 0.3306, 0.056], ["N", 0.0, 0.5, 0.0691], ["N", 0.1667, 0.8333, 0.0691], ["N", 0.0, 0.0, 0.0691], ["N", 0.1667, 0.3333, 0.0691], ["N", 0.3333, 0.6667, 0.0691], ["N", 0.3333, 0.1667, 0.0691], ["N", 0.5, 0.5, 0.0691], ["N", 0.6667, 0.8333, 0.0691], ["N", 0.5, 0.0, 0.0691], ["N", 0.6667, 0.3333, 0.0691], ["N", 0.8333, 0.6667, 0.0691], ["N", 0.8333, 0.1667, 0.0691], ["Ga", 0.0, 0.5, 0.1108], ["Ga", 0.1667, 0.8333, 0.1108], ["Ga", 0.0, 0.0, 0.1108], ["Ga", 0.1667, 0.3333, 0.1108], ["Ga", 0.3333, 0.6667, 0.1108], ["Ga", 0.3333, 0.1667, 0.1108], ["Ga", 0.5, 0.5, 0.1108], ["Ga", 0.6667, 0.8333, 0.1108], ["Ga", 0.5, 0.0, 0.1108], ["Ga", 0.6667, 0.3333, 0.1108], ["Ga", 0.8333, 0.6667, 0.1108], ["Ga", 0.8333, 0.1667, 0.1108], ["N", 0.1667, 0.6667, 0.1245], ["N", 0.3333, 1.0, 0.1245], ["N", 0.1667, 0.1667, 0.1245], ["N", 0.3333, 0.5, 0.1245], ["N", 0.5, 0.8333, 0.1245], ["N", 0.5, 0.3333, 0.1245], ["N", 0.6667, 0.6667, 0.1245], ["N", 0.8333, 1.0, 0.1245], ["N", 0.6667, 0.1667, 0.1245], ["N", 0.8333, 0.5, 0.1245], ["N", 0.0, 0.8333, 0.1245], ["N", 1.0, 0.3333, 0.1245], ["Ga", 0.1667, 0.6667, 0.1662], ["Ga", 0.3333, 1.0, 0.1662], ["Ga", 0.1667, 0.1667, 0.1662], ["Ga", 0.3333, 0.5, 0.1662], ["Ga", 0.5, 0.8333, 0.1662], ["Ga", 0.5, 0.3333, 0.1662], ["Ga", 0.6667, 0.6667, 0.1662], ["Ga", 0.8333, 1.0, 0.1662], ["Ga", 0.6667, 0.1667, 0.1662], ["Ga", 0.8333, 0.5, 0.1662], ["Ga", 0.0, 0.8333, 0.1662], ["Ga", 1.0, 0.3333, 0.1662], ["N", 0.0, 0.5, 0.1799], ["N", 0.1667, 0.8333, 0.1799], ["N", 0.0, 0.0, 0.1799], ["N", 0.1667, 0.3333, 0.1799], ["N", 0.3333, 0.6667, 0.1799], ["N", 0.3333, 0.1667, 0.1799], ["N", 0.5, 0.5, 0.1799], ["N", 0.6667, 0.8333, 0.1799], ["N", 0.5, 0.0, 0.1799], ["N", 0.6667, 0.3333, 0.1799], ["N", 0.8333, 0.6667, 0.1799], ["N", 0.8333, 0.1667, 0.1799], ["Ga", 0.0, 0.5, 0.2216], ["Ga", 0.1667, 0.8333, 0.2216], ["Ga", 0.0, 0.0, 0.2216], ["Ga", 0.1667, 0.3333, 0.2216], ["Ga", 0.3333, 0.6667, 0.2216], ["Ga", 0.3333, 0.1667, 0.2216], ["Ga", 0.5, 0.5, 0.2216], ["Ga", 0.6667, 0.8333, 0.2216], ["Ga", 0.5, 0.0, 0.2216], ["Ga", 0.6667, 0.3333, 0.2216], ["Ga", 0.8333, 0.6667, 0.2216], ["Ga", 0.8333, 0.1667, 0.2216], ["N", 0.1667, 0.6667, 0.2353], ["N", 0.3333, 1.0, 0.2353], ["N", 0.1667, 0.1667, 0.2353], ["N", 0.3333, 0.5, 0.2353], ["N", 0.5, 0.8333, 0.2353], ["N", 0.5, 0.3333, 0.2353], ["N", 0.6667, 0.6667, 0.2353], ["N", 0.8333, 1.0, 0.2353], ["N", 0.6667, 0.1667, 0.2353], ["N", 0.8333, 0.5, 0.2353], ["N", 0.0, 0.8333, 0.2353], ["N", 1.0, 0.3333, 0.2353], ["H", 0.3333, 1.0, 0.2571], ["H", 0.1667, 0.1667, 0.2571], ["H", 0.3333, 0.5, 0.2571], ["H", 0.5, 0.8333, 0.2571], ["H", 0.6667, 0.6667, 0.2571], ["H", 0.6667, 0.1667, 0.2571], ["H", 0.8333, 0.5, 0.2571], ["H", 0.0, 0.8333, 0.2571], ["H", 1.0, 0.3333, 0.2571], ["O", 0.2136, 0.7112, 0.6832], ["O", 0.0131, 0.8749, 0.9151], ["Si", 0.1235, 0.0264, 0.9007], ["Si", 0.0563, 0.8296, 0.7436], ["O", 0.2106, 0.3177, 0.7983], ["O", 0.5865, 0.0888, 0.6446], ["O", 0.6261, 0.3484, 0.7366], ["O", 0.1026, 0.5014, 0.7186], ["Si", 0.56, 0.8051, 0.8923], ["O", 0.3679, 0.732, 0.7274], ["O", 0.3454, 0.7598, 0.9666], ["O", 0.5041, 0.7583, 0.774], ["Si", 0.6852, 0.0163, 0.8463], ["O", 0.0446, 0.9852, 0.9648], ["Si", 0.3144, 0.4749, 0.6488], ["O", 0.7671, 0.8893, 0.7899], ["O", 0.12, 0.7334, 0.7327], ["O", 0.6775, 0.8194, 0.9623], ["O", 0.8908, 0.7736, 0.738], ["O", 0.9363, 0.4937, 0.8967], ["O", 0.6886, 0.7759, 0.8951], ["O", 0.6825, 0.4067, 0.964], ["O", 0.0427, 0.8045, 0.6713], ["O", 0.559, 0.1828, 0.784], ["O", 0.3196, 0.8429, 0.9155], ["Si", 0.4915, 0.5437, 0.8383], ["O", 0.9327, 0.1699, 0.7982], ["Si", 0.7105, 0.042, 0.6526], ["O", 0.5164, 0.1137, 0.8997], ["O", 0.0666, 0.408, 0.7701], ["O", 0.1445, 0.8163, 0.959], ["Si", 0.1409, 0.021, 0.834], ["O", 0.676, 0.5645, 0.9208], ["O", 0.8569, 0.0479, 0.9333], ["O", 0.4384, 0.4537, 0.6355], ["O", 0.1974, 0.6381, 0.8577], ["O", 0.8619, 0.1691, 0.6379], ["O", 0.1031, 0.8553, 0.7771], ["Si", 0.0534, 0.3594, 0.7371], ["Si", 0.2032, 0.8365, 0.6684], ["O", 0.9302, 0.5318, 0.8417], ["Si", 0.5055, 0.0714, 0.8101], ["O", 0.3982, 0.1637, 0.6346], ["O", 0.4086, 0.668, 0.8944], ["Be", 0.1628, 0.1406, 0.9537], ["O", 0.7242, 0.1522, 0.866], ["O", 0.9503, 0.4888, 0.6387], ["O", 0.1557, 0.3489, 0.635], ["Si", 0.6023, 0.1932, 0.8706], ["O", 0.875, 0.7081, 0.962], ["Si", 0.529, 0.8034, 0.7413], ["O", 0.2827, 0.1511, 0.8216], ["O", 0.2996, 0.4406, 0.6822], ["Si", 0.5358, 0.206, 0.6518], ["O", 0.7403, 0.0235, 0.6843], ["Si", 0.2398, 0.7508, 0.9418], ["O", 0.6265, 0.7421, 0.727], ["O", 0.0956, 0.2376, 0.9638], ["Si", 0.0681, 0.3236, 0.7977], ["Si", 0.0475, 0.4678, 0.9127], ["O", 0.6184, 0.0207, 0.8159], ["O", 0.1113, 0.0408, 0.8676], ["Si", 0.8179, 0.4867, 0.6532], ["O", 0.3584, 0.9382, 0.8004], ["Si", 0.6867, 0.628, 0.8896], ["O", 0.8217, 0.6367, 0.6419], ["Si", 0.2843, 0.0694, 0.7115], ["O", 0.901, 0.2276, 0.733], ["Be", 0.614, 0.776, 0.7954], ["O", 0.4687, 0.4138, 0.8189], ["O", 0.6171, 0.9733, 0.7356], ["Si", 0.2803, 0.569, 0.8728], ["Si", 0.794, 0.8263, 0.7204], ["O", 0.9284, 0.9116, 0.6359], ["Si", 0.8432, 0.5037, 0.8707], ["O", 0.5622, 0.8875, 0.8645], ["O", 0.8068, 0.7883, 0.6863], ["O", 0.6878, 0.0591, 0.9692], ["O", 0.5849, 0.9152, 0.92], ["O", 0.2842, 0.2046, 0.6988], ["Si", 0.8783, 0.0101, 0.8088], ["O", 0.4614, 0.0547, 0.9511], ["O", 0.1419, 0.6714, 0.805], ["Si", 0.0844, 0.5649, 0.8315], ["O", 0.4048, 0.104, 0.735], ["O", 0.69, 0.3636, 0.8724], ["Si", 0.2076, 0.6695, 0.7168], ["O", 0.9662, 0.3153, 0.9283], ["O", 0.3312, 0.621, 0.6379], ["O", 0.1357, 0.9777, 0.7271], ["O", 0.272, 0.0611, 0.9126], ["O", 0.1634, 0.454, 0.8944], ["O", 0.3339, 0.504, 0.8491], ["Si", 0.9998, 0.1935, 0.9341], ["Be", 0.4688, 0.976, 0.9185], ["Si", 0.0079, 0.8374, 0.9486], ["O", 0.1718, 0.3162, 0.7304], ["O", 0.0175, 0.0024, 0.8142], ["O", 0.067, 0.4142, 0.8249], ["O", 0.5592, 0.5345, 0.8688], ["Si", 0.3389, 0.2909, 0.8018], ["O", 0.789, 0.4575, 0.6869], ["Si", 0.4999, 0.23, 0.7568], ["O", 0.3986, 0.2807, 0.771], ["Si", 0.7008, 0.9553, 0.9459], ["O", 0.1209, 0.5869, 0.9375], ["O", 0.0539, 0.2091, 0.6808], ["Si", 0.7669, 0.0821, 0.7186], ["Si", 0.5872, 0.445, 0.9435], ["O", 0.1499, 0.8801, 0.8326], ["O", 0.5053, 0.1402, 0.8417], ["O", 0.6518, 0.902, 0.6344], ["O", 0.8268, 0.64, 0.876], ["Si", 0.1995, 0.2884, 0.698], ["O", 0.1085, 0.1521, 0.9183], ["O", 0.302, 0.9806, 0.6856], ["Si", 0.6723, 0.3159, 0.7058], ["O", 0.8202, 0.0025, 0.8418], ["O", 0.2437, 0.8504, 0.6351], ["Be", 0.0183, 0.242, 0.6529], ["O", 0.5383, 0.2559, 0.6836], ["Si", 0.9031, 0.7992, 0.6603], ["Si", 0.1907, 0.8355, 0.8023], ["O", 0.6732, 0.355, 0.6366], ["O", 0.4901, 0.4873, 0.962], ["O", 0.7093, 0.197, 0.7068], ["O", 0.4918, 0.3081, 0.9244], ["O", 0.3106, 0.1679, 0.9616], ["O", 0.8517, 0.9894, 0.7254], ["Si", 0.4057, 0.147, 0.9333], ["O", 0.5779, 0.69, 0.8235]]}, "structure_after_r2scan": {"lattice_angstrom": [[9.567, 5.524, 0.0], [-9.567, 5.524, 0.0], [0.0, 0.0, 46.871]], "sites_fractional": [["Ga", 0.9976, 0.4987, 0.6], ["Ga", 0.1771, 0.8327, 0.5993], ["Ga", 0.9937, 0.9865, 0.6001], ["Ga", 0.1664, 0.3329, 0.5959], ["Ga", 0.3315, 0.6609, 0.6005], ["Ga", 0.3409, 0.1677, 0.5985], ["Ga", 0.4934, 0.4957, 0.5986], ["Ga", 0.6662, 0.8396, 0.5994], ["Ga", 0.5001, 0.9992, 0.5999], ["Ga", 0.6675, 0.3352, 0.5954], ["Ga", 0.8333, 0.6661, 0.5992], ["Ga", 0.8393, 0.1669, 0.5976], ["N", 0.1653, 0.6607, 0.5858], ["N", 0.3379, 0.0006, 0.5841], ["N", 0.1652, 0.1591, 0.5873], ["N", 0.3318, 0.4981, 0.5828], ["N", 0.4944, 0.8315, 0.5855], ["N", 0.5023, 0.3357, 0.5835], ["N", 0.666, 0.6688, 0.5874], ["N", 0.8371, 0.9997, 0.5842], ["N", 0.6686, 0.1654, 0.5856], ["N", 0.8334, 0.5021, 0.5844], ["N", 0.0048, 0.8269, 0.5857], ["N", 0.9988, 0.3348, 0.5843], ["Ga", 0.1668, 0.6655, 0.5442], ["Ga", 0.3342, 0.9998, 0.5432], ["Ga", 0.1663, 0.1647, 0.5441], ["Ga", 0.3335, 0.5008, 0.5426], ["Ga", 0.4982, 0.8328, 0.5439], ["Ga", 0.4997, 0.3339, 0.5427], ["Ga", 0.6664, 0.667, 0.5443], ["Ga", 0.834, 0.9998, 0.5432], ["Ga", 0.6663, 0.1654, 0.5433], ["Ga", 0.8344, 0.5012, 0.543], ["Ga", 0.0013, 0.8324, 0.5438], ["Ga", 0.9997, 0.3343, 0.543], ["N", 0.0, 0.5, 0.5295], ["N", 0.1667, 0.8333, 0.5295], ["N", 0.0, 0.0, 0.5295], ["N", 0.1667, 0.3333, 0.5295], ["N", 0.3333, 0.6667, 0.5295], ["N", 0.3333, 0.1667, 0.5295], ["N", 0.5, 0.5, 0.5295], ["N", 0.6667, 0.8333, 0.5295], ["N", 0.5, 0.0, 0.5295], ["N", 0.6667, 0.3333, 0.5295], ["N", 0.8333, 0.6667, 0.5295], ["N", 0.8333, 0.1667, 0.5295], ["Ga", 0.0, 0.5, 0.4878], ["Ga", 0.1667, 0.8333, 0.4878], ["Ga", 0.0, 0.0, 0.4878], ["Ga", 0.1667, 0.3333, 0.4878], ["Ga", 0.3333, 0.6667, 0.4878], ["Ga", 0.3333, 0.1667, 0.4878], ["Ga", 0.5, 0.5, 0.4878], ["Ga", 0.6667, 0.8333, 0.4878], ["Ga", 0.5, 0.0, 0.4878], ["Ga", 0.6667, 0.3333, 0.4878], ["Ga", 0.8333, 0.6667, 0.4878], ["Ga", 0.8333, 0.1667, 0.4878], ["N", 0.1667, 0.6667, 0.4741], ["N", 0.3333, 1.0, 0.4741], ["N", 0.1667, 0.1667, 0.4741], ["N", 0.3333, 0.5, 0.4741], ["N", 0.5, 0.8333, 0.4741], ["N", 0.5, 0.3333, 0.4741], ["N", 0.6667, 0.6667, 0.4741], ["N", 0.8333, 1.0, 0.4741], ["N", 0.6667, 0.1667, 0.4741], ["N", 0.8333, 0.5, 0.4741], ["N", 0.0, 0.8333, 0.4741], ["N", 1.0, 0.3333, 0.4741], ["Ga", 0.1667, 0.6667, 0.4324], ["Ga", 0.3333, 1.0, 0.4324], ["Ga", 0.1667, 0.1667, 0.4324], ["Ga", 0.3333, 0.5, 0.4324], ["Ga", 0.5, 0.8333, 0.4324], ["Ga", 0.5, 0.3333, 0.4324], ["Ga", 0.6667, 0.6667, 0.4324], ["Ga", 0.8333, 1.0, 0.4324], ["Ga", 0.6667, 0.1667, 0.4324], ["Ga", 0.8333, 0.5, 0.4324], ["Ga", 0.0, 0.8333, 0.4324], ["Ga", 1.0, 0.3333, 0.4324], ["N", 0.0, 0.5, 0.4187], ["N", 0.1667, 0.8333, 0.4187], ["N", 0.0, 0.0, 0.4187], ["N", 0.1667, 0.3333, 0.4187], ["N", 0.3333, 0.6667, 0.4187], ["N", 0.3333, 0.1667, 0.4187], ["N", 0.5, 0.5, 0.4187], ["N", 0.6667, 0.8333, 0.4187], ["N", 0.5, 0.0, 0.4187], ["N", 0.6667, 0.3333, 0.4187], ["N", 0.8333, 0.6667, 0.4187], ["N", 0.8333, 0.1667, 0.4187], ["Ga", 0.0, 0.5, 0.377], ["Ga", 0.1667, 0.8333, 0.377], ["Ga", 0.0, 0.0, 0.377], ["Ga", 0.1667, 0.3333, 0.377], ["Ga", 0.3333, 0.6667, 0.377], ["Ga", 0.3333, 0.1667, 0.377], ["Ga", 0.5, 0.5, 0.377], ["Ga", 0.6667, 0.8333, 0.377], ["Ga", 0.5, 0.0, 0.377], ["Ga", 0.6667, 0.3333, 0.377], ["Ga", 0.8333, 0.6667, 0.377], ["Ga", 0.8333, 0.1667, 0.377], ["N", 0.1667, 0.6667, 0.3633], ["N", 0.3333, 1.0, 0.3633], ["N", 0.1667, 0.1667, 0.3633], ["N", 0.3333, 0.5, 0.3633], ["N", 0.5, 0.8333, 0.3633], ["N", 0.5, 0.3333, 0.3633], ["N", 0.6667, 0.6667, 0.3633], ["N", 0.8333, 1.0, 0.3633], ["N", 0.6667, 0.1667, 0.3633], ["N", 0.8333, 0.5, 0.3633], ["N", 0.0, 0.8333, 0.3633], ["N", 1.0, 0.3333, 0.3633], ["H", 0.3333, 1.0, 0.3416], ["H", 0.1667, 0.1667, 0.3416], ["H", 0.3333, 0.5, 0.3416], ["H", 0.5, 0.8333, 0.3416], ["H", 0.6667, 0.6667, 0.3416], ["H", 0.6667, 0.1667, 0.3416], ["H", 0.8333, 0.5, 0.3416], ["H", 0.0, 0.8333, 0.3416], ["H", 1.0, 0.3333, 0.3416], ["Ga", 0.9982, 0.5003, 0.0062], ["Ga", 0.1683, 0.835, 0.0008], ["Ga", 0.0042, 1.0, 0.0028], ["Ga", 0.16, 0.3271, 0.0001], ["Ga", 0.34, 0.6789, 0.0004], ["Ga", 0.3364, 0.1683, 0.0], ["Ga", 0.4967, 0.4998, 0.9997], ["Ga", 0.6677, 0.8299, 0.0003], ["Ga", 0.5063, 0.0082, 0.9912], ["Ga", 0.665, 0.3441, 0.9996], ["Ga", 0.8348, 0.6695, 0.9988], ["Ga", 0.8133, 0.1548, 0.0009], ["N", 0.1656, 0.6668, 0.014], ["N", 0.3375, 0.9997, 0.0116], ["N", 0.17, 0.1689, 0.0149], ["N", 0.3261, 0.5015, 0.0118], ["N", 0.5083, 0.8436, 0.0134], ["N", 0.4964, 0.3347, 0.0146], ["N", 0.6672, 0.664, 0.0137], ["N", 0.8367, 0.0009, 0.0139], ["N", 0.659, 0.1751, 0.0133], ["N", 0.836, 0.5058, 0.0143], ["N", 0.0025, 0.8328, 0.0151], ["N", 0.9908, 0.3274, 0.0119], ["Ga", 0.1681, 0.6683, 0.0562], ["Ga", 0.336, 0.0006, 0.054], ["Ga", 0.1681, 0.1668, 0.0559], ["Ga", 0.333, 0.5006, 0.0546], ["Ga", 0.5023, 0.837, 0.0545], ["Ga", 0.4993, 0.3333, 0.0554], ["Ga", 0.667, 0.6665, 0.0551], ["Ga", 0.8334, 0.9994, 0.0555], ["Ga", 0.663, 0.1669, 0.0546], ["Ga", 0.8316, 0.5008, 0.056], ["Ga", 0.0001, 0.8325, 0.0559], ["Ga", 0.9985, 0.3308, 0.0557], ["N", 0.0, 0.5, 0.0691], ["N", 0.1667, 0.8333, 0.0691], ["N", 0.0, 0.0, 0.0691], ["N", 0.1667, 0.3333, 0.0691], ["N", 0.3333, 0.6667, 0.0691], ["N", 0.3333, 0.1667, 0.0691], ["N", 0.5, 0.5, 0.0691], ["N", 0.6667, 0.8333, 0.0691], ["N", 0.5, 0.0, 0.0691], ["N", 0.6667, 0.3333, 0.0691], ["N", 0.8333, 0.6667, 0.0691], ["N", 0.8333, 0.1667, 0.0691], ["Ga", 0.0, 0.5, 0.1108], ["Ga", 0.1667, 0.8333, 0.1108], ["Ga", 0.0, 0.0, 0.1108], ["Ga", 0.1667, 0.3333, 0.1108], ["Ga", 0.3333, 0.6667, 0.1108], ["Ga", 0.3333, 0.1667, 0.1108], ["Ga", 0.5, 0.5, 0.1108], ["Ga", 0.6667, 0.8333, 0.1108], ["Ga", 0.5, 0.0, 0.1108], ["Ga", 0.6667, 0.3333, 0.1108], ["Ga", 0.8333, 0.6667, 0.1108], ["Ga", 0.8333, 0.1667, 0.1108], ["N", 0.1667, 0.6667, 0.1245], ["N", 0.3333, 1.0, 0.1245], ["N", 0.1667, 0.1667, 0.1245], ["N", 0.3333, 0.5, 0.1245], ["N", 0.5, 0.8333, 0.1245], ["N", 0.5, 0.3333, 0.1245], ["N", 0.6667, 0.6667, 0.1245], ["N", 0.8333, 1.0, 0.1245], ["N", 0.6667, 0.1667, 0.1245], ["N", 0.8333, 0.5, 0.1245], ["N", 0.0, 0.8333, 0.1245], ["N", 1.0, 0.3333, 0.1245], ["Ga", 0.1667, 0.6667, 0.1662], ["Ga", 0.3333, 1.0, 0.1662], ["Ga", 0.1667, 0.1667, 0.1662], ["Ga", 0.3333, 0.5, 0.1662], ["Ga", 0.5, 0.8333, 0.1662], ["Ga", 0.5, 0.3333, 0.1662], ["Ga", 0.6667, 0.6667, 0.1662], ["Ga", 0.8333, 1.0, 0.1662], ["Ga", 0.6667, 0.1667, 0.1662], ["Ga", 0.8333, 0.5, 0.1662], ["Ga", 0.0, 0.8333, 0.1662], ["Ga", 1.0, 0.3333, 0.1662], ["N", 0.0, 0.5, 0.1799], ["N", 0.1667, 0.8333, 0.1799], ["N", 0.0, 0.0, 0.1799], ["N", 0.1667, 0.3333, 0.1799], ["N", 0.3333, 0.6667, 0.1799], ["N", 0.3333, 0.1667, 0.1799], ["N", 0.5, 0.5, 0.1799], ["N", 0.6667, 0.8333, 0.1799], ["N", 0.5, 0.0, 0.1799], ["N", 0.6667, 0.3333, 0.1799], ["N", 0.8333, 0.6667, 0.1799], ["N", 0.8333, 0.1667, 0.1799], ["Ga", 0.0, 0.5, 0.2216], ["Ga", 0.1667, 0.8333, 0.2216], ["Ga", 0.0, 0.0, 0.2216], ["Ga", 0.1667, 0.3333, 0.2216], ["Ga", 0.3333, 0.6667, 0.2216], ["Ga", 0.3333, 0.1667, 0.2216], ["Ga", 0.5, 0.5, 0.2216], ["Ga", 0.6667, 0.8333, 0.2216], ["Ga", 0.5, 0.0, 0.2216], ["Ga", 0.6667, 0.3333, 0.2216], ["Ga", 0.8333, 0.6667, 0.2216], ["Ga", 0.8333, 0.1667, 0.2216], ["N", 0.1667, 0.6667, 0.2353], ["N", 0.3333, 1.0, 0.2353], ["N", 0.1667, 0.1667, 0.2353], ["N", 0.3333, 0.5, 0.2353], ["N", 0.5, 0.8333, 0.2353], ["N", 0.5, 0.3333, 0.2353], ["N", 0.6667, 0.6667, 0.2353], ["N", 0.8333, 1.0, 0.2353], ["N", 0.6667, 0.1667, 0.2353], ["N", 0.8333, 0.5, 0.2353], ["N", 0.0, 0.8333, 0.2353], ["N", 1.0, 0.3333, 0.2353], ["H", 0.3333, 1.0, 0.2571], ["H", 0.1667, 0.1667, 0.2571], ["H", 0.3333, 0.5, 0.2571], ["H", 0.5, 0.8333, 0.2571], ["H", 0.6667, 0.6667, 0.2571], ["H", 0.6667, 0.1667, 0.2571], ["H", 0.8333, 0.5, 0.2571], ["H", 0.0, 0.8333, 0.2571], ["H", 1.0, 0.3333, 0.2571], ["O", 0.2177, 0.7101, 0.6832], ["O", 0.0204, 0.8814, 0.9145], ["Si", 0.1316, 0.033, 0.8999], ["Si", 0.0622, 0.8275, 0.7437], ["O", 0.2166, 0.3247, 0.7982], ["O", 0.588, 0.0857, 0.6444], ["O", 0.6302, 0.3469, 0.7365], ["O", 0.1066, 0.4977, 0.7177], ["Si", 0.5665, 0.8116, 0.8914], ["O", 0.3724, 0.7281, 0.7269], ["O", 0.3515, 0.7681, 0.9667], ["O", 0.5066, 0.7563, 0.7741], ["Si", 0.692, 0.0262, 0.8467], ["O", 0.0514, 0.9908, 0.9644], ["Si", 0.3138, 0.4719, 0.649], ["O", 0.7691, 0.894, 0.7907], ["O", 0.1237, 0.729, 0.733], ["O", 0.6837, 0.825, 0.9617], ["O", 0.8963, 0.7718, 0.7387], ["O", 0.9439, 0.5007, 0.8972], ["O", 0.6967, 0.7849, 0.8938], ["O", 0.6832, 0.4167, 0.9642], ["O", 0.0496, 0.8043, 0.6698], ["O", 0.5584, 0.188, 0.7847], ["O", 0.3263, 0.8474, 0.9152], ["Si", 0.4959, 0.5469, 0.8382], ["O", 0.9388, 0.1745, 0.7983], ["Si", 0.7121, 0.0387, 0.6529], ["O", 0.5221, 0.1232, 0.9014], ["O", 0.0702, 0.4097, 0.7696], ["O", 0.1499, 0.8215, 0.9585], ["Si", 0.1468, 0.0263, 0.8333], ["O", 0.6773, 0.5749, 0.921], ["O", 0.8646, 0.0528, 0.9326], ["O", 0.4343, 0.4468, 0.635], ["O", 0.204, 0.6424, 0.8577], ["O", 0.8625, 0.1667, 0.6378], ["O", 0.1154, 0.8618, 0.7768], ["Si", 0.0559, 0.3571, 0.7369], ["Si", 0.2103, 0.8359, 0.6682], ["O", 0.9365, 0.5372, 0.8423], ["Si", 0.5101, 0.0789, 0.8111], ["O", 0.4037, 0.1623, 0.634], ["O", 0.4162, 0.674, 0.894], ["Be", 0.1719, 0.1465, 0.9529], ["O", 0.7285, 0.1585, 0.8675], ["O", 0.9516, 0.4867, 0.6383], ["O", 0.1543, 0.3486, 0.635], ["Si", 0.6081, 0.2014, 0.8714], ["O", 0.8813, 0.7139, 0.9614], ["Si", 0.5326, 0.8004, 0.7415], ["O", 0.2878, 0.1536, 0.8199], ["O", 0.2995, 0.4364, 0.6822], ["Si", 0.5389, 0.2041, 0.6521], ["O", 0.7431, 0.0188, 0.6842], ["Si", 0.2459, 0.7565, 0.9416], ["O", 0.6318, 0.7403, 0.7272], ["O", 0.1032, 0.243, 0.9634], ["Si", 0.0732, 0.3285, 0.7976], ["Si", 0.0548, 0.4732, 0.9129], ["O", 0.6291, 0.0364, 0.8164], ["O", 0.1216, 0.0514, 0.867], ["Si", 0.8206, 0.4849, 0.6533], ["O", 0.3663, 0.9413, 0.8017], ["Si", 0.6926, 0.6353, 0.8892], ["O", 0.8241, 0.6345, 0.642], ["Si", 0.288, 0.0677, 0.7111], ["O", 0.9034, 0.2259, 0.7326], ["Be", 0.6167, 0.7791, 0.7958], ["O", 0.4737, 0.4178, 0.8185], ["O", 0.6203, 0.9703, 0.7353], ["Si", 0.2868, 0.5733, 0.8727], ["Si", 0.7997, 0.8244, 0.7211], ["O", 0.9273, 0.9064, 0.6356], ["Si", 0.8506, 0.5109, 0.8713], ["O", 0.5664, 0.8957, 0.8641], ["O", 0.8137, 0.7855, 0.6869], ["O", 0.6955, 0.0645, 0.9685], ["O", 0.5919, 0.9214, 0.9195], ["O", 0.2859, 0.2011, 0.698], ["Si", 0.8822, 0.0151, 0.8092], ["O", 0.4685, 0.0596, 0.9511], ["O", 0.1477, 0.6759, 0.8053], ["Si", 0.0901, 0.5694, 0.8317], ["O", 0.4067, 0.1049, 0.7352], ["O", 0.697, 0.3712, 0.8732], ["Si", 0.2118, 0.6662, 0.7168], ["O", 0.9722, 0.3201, 0.9283], ["O", 0.3337, 0.6189, 0.6378], ["O", 0.1381, 0.9713, 0.7256], ["O", 0.279, 0.066, 0.912], ["O", 0.1704, 0.4592, 0.8947], ["O", 0.3383, 0.5045, 0.8496], ["Si", 0.0075, 0.1991, 0.9337], ["Be", 0.4755, 0.9788, 0.9191], ["Si", 0.0139, 0.8435, 0.9479], ["O", 0.1722, 0.3109, 0.7304], ["O", 0.0198, 0.0037, 0.8144], ["O", 0.0716, 0.4191, 0.8247], ["O", 0.5669, 0.5388, 0.8684], ["Si", 0.3441, 0.2967, 0.8011], ["O", 0.7928, 0.4548, 0.6868], ["Si", 0.5017, 0.2327, 0.7568], ["O", 0.4027, 0.2881, 0.77], ["Si", 0.7087, 0.9613, 0.9452], ["O", 0.1285, 0.5919, 0.9378], ["O", 0.0557, 0.2041, 0.6803], ["Si", 0.7703, 0.0786, 0.7187], ["Si", 0.5877, 0.4529, 0.9431], ["O", 0.155, 0.885, 0.8327], ["O", 0.5091, 0.1466, 0.843], ["O", 0.6531, 0.9, 0.6343], ["O", 0.8344, 0.6471, 0.8767], ["Si", 0.2, 0.2836, 0.6979], ["O", 0.1164, 0.1578, 0.918], ["O", 0.3093, 0.9815, 0.685], ["Si", 0.6759, 0.3129, 0.7058], ["O", 0.8268, 0.0124, 0.8424], ["O", 0.2521, 0.8492, 0.6347], ["Be", 0.0188, 0.2413, 0.653], ["O", 0.5414, 0.2545, 0.6837], ["Si", 0.9073, 0.7972, 0.6606], ["Si", 0.1983, 0.8403, 0.8028], ["O", 0.676, 0.3532, 0.6366], ["O", 0.4883, 0.4922, 0.9616], ["O", 0.7121, 0.1936, 0.7059], ["O", 0.4966, 0.3165, 0.9237], ["O", 0.3189, 0.1732, 0.9607], ["O", 0.8571, 0.9876, 0.7253], ["Si", 0.4184, 0.1534, 0.9313], ["O", 0.5799, 0.6948, 0.8242]]}, "definitions": "The barrier for holes is the channel's valence edge less the insulator's, and that for electrons is the insulator's conduction edge less the channel's. By our own rule, the glass's valence edge passes over one filled level for every 20 anions, which in oxides usually puts it 0.2 to 0.7 eV under the highest, and with nitrogen can put it further. Its conduction edge passes over up to as many empty levels that are spread over fewer than ten atoms.", "notes_on_the_results": {"known_limit": "Against 12 measured cases on GaN and SiC, ten of this method's conduction edges were within about 0.8 eV, as often high as low. MgO's was about 3 eV too low, and that of an oxide of Al and Ti 1.5 eV too high. So a change in the barrier for electrons between insulators was no better than predicting none. "}, "run_times": ["r²SCAN and HSE06 on the channel's crystal (4 atoms): 11 s on 16 vCPUs (Intel Xeon).", "melt, quench and vibrations of the glass with PET-MAD, 6 runs (116 atoms): 2,391 to 2,605 s each on 4 vCPUs (AMD EPYC).", "r²SCAN relaxation of the glass in the DFT code, 6 runs (116 atoms): 122 to 390 s each on 16 vCPUs (AMD EPYC, Intel Xeon).", "levels of the glass in the DFT code, once with HSE06 and twice with dielectric-dependent PBE0, 6 runs (116 atoms): 245 to 318 s each on 16 vCPUs (AMD EPYC, Intel Xeon).", "melt and quench of the insulator on the channel with PET-MAD, 10 runs (299 atoms): 760 to 2,266 s each on 16 vCPUs (AMD EPYC, Intel Xeon).", "r²SCAN relaxation of the stack in the DFT code, 10 runs (389 atoms): 322 to 597 s each on 16 vCPUs (AMD EPYC, Intel Xeon)."]}